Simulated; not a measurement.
{"formula": "Na4Ga3Ge3O12Br", "space_group": "P-43n", "property": "surface energy and band edges", "of": {"face": "(1 1 1)", "terminations": ["half a plane of O, with 3 O at 0.26 Å, 3 O at 0.65 Å, Ga3Ge3 at 0.87 Å, 3 Na at 1.26 Å, Br at 2.20 Å, Na at 2.36 Å, 6 O at 2.61 Å and 3 O at 2.91 Å beneath it as cut", "half a plane of O, with Na at 0.22 Å, Br at 0.38 Å, 3 Na at 1.32 Å, Ga3Ge3 at 1.70 Å, 3 O at 1.93 Å, 3 O at 2.31 Å, 6 O at 2.61 Å and Na at 2.87 Å beneath it as cut"]}, "method": {"name": "r²SCAN on a slab", "program": "dft"}, "notes": ["The cut leaves half of one plane on each side, and a face that ends in a whole plane can have very different values.", "The cut breaks 6.2 Na–O (2.29 Å), 4.1 Ga–O (1.83 Å) and 0.7 Na–Br (2.81 Å) bonds per nm², for the two new faces together.", "The slab's two sides differ, so its energy and stress are their means, and any pair of numbers is in the order of the terminations.", "The slab is bare and stoichiometric. A learned potential (PET-OMat) chose its cut.", "The remaining notes are on the crystal's structure and ground state.", "The gap in r²SCAN is typically 20 to 30% too narrow, by our tests."], "caution": "Some of these results are doubtful; see the notes after them.", "values": {"mean_surface_energy_J_per_m2": null, "ionisation_energy_eV": null, "electron_affinity_eV": null}, "structure": {"cell": {"a": 9.176}, "sites": [["Na", "8e", 0.1768, 0.1768, 0.1768], ["Ga", "6c", 0.25, 0.5, 0], ["Ge", "6d", 0.25, 0, 0.5], ["O", "24i", 0.0787, 0.3604, 0.6467], ["Br", "2a", 0, 0, 0]], "relaxed_in": "r²SCAN", "starting_structure": "a calculated one from the Materials Cloud three-dimensional crystals database, as copied in the data set Massive Atomic Diversity", "slab": {"atoms": 138, "thickness_A": 15.9, "surface_cell": {"a": 12.98, "b": 12.98, "gamma": 60.0}}}, "ground_state": {"method": "r²SCAN", "program": "dft", "energy_above_hull_meV_per_atom": 0, "magnetic_order": "none"}, "notes_on_the_results": {"notes": ["As cut, the slab has an electric field inside, from a polar cut or from charge that passes between its sides, and it wasn't relaxed. Another termination of this face needn't have one. Such a field tilts a slab's levels, and makes its energy depend on its thickness. So its figures are unreliable, and none is given as a value."], "on_the_method": {"known_error": "None applies, since it gives no value."}}, "run_times": {"this_property": ["The learned potential PET-OMat, first guess at the structure, which DFT may not use (46 atoms): 10 s on 4 vCPUs (AMD EPYC).", "The learned potential PET-OMat, screening and relaxations of candidate slabs, 7 runs: from 8 s (at most 128 atoms) to 8.2 min (at most 200 atoms, 4 faces) on 16 vCPUs, summing to 29 min.", "r²SCAN relaxation in a fixed cell, 4 runs (4 k-points, cell with vacuum): from 1.9 min (92 atoms, 6 steps) to 6.1 min (138 atoms, 6 steps) on 16 vCPUs, summing to 17 min.", "r²SCAN single point, 17 runs: from 26 s (92 atoms, 2 k-points, cell with vacuum) to 27 min (230 atoms, 18 k-points, cell with vacuum) on 16 vCPUs, summing to 94 min.", "r²SCAN single point, 4 runs (46 atoms): from 35 s (24 k-points) to 96 s (20 k-points) on 4 vCPUs (Intel Xeon), summing to 4.5 min.", "r²SCAN single point with band energies, 2 runs (cell with vacuum): 6.3 min (138 atoms, 6 k-points, bands at 14 k-points) and 50 min (230 atoms, 4 k-points, bands at 12 k-points) on 16 vCPUs (Intel Xeon).", "r²SCAN single point with band energies, 2 runs (46 atoms, bands at 1 k-point): 21 s (2×2×2 k-mesh) and 30 s (3×3×3 k-mesh) on 4 vCPUs (Intel Xeon).", "HSE06 single point, 3 runs: from 24 s (46 atoms, 2×2×2 k-mesh) to 3.2 min (138 atoms, 1 k-point, cell with vacuum) on 16 vCPUs, summing to 6.8 min.", "Together these used 55 vCPU-hours.", "These runs were for 6 cuts of its faces together."]}}